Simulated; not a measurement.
{"formula": "LiHg2I", "space_group": "Cmcm", "property": "electric field gradients and quadrupole couplings", "method": {"name": "r²SCAN+rVV10", "program": "dft", "known_error": "These runs use's own PAW data, which differ from the ground state's."}, "notes": ["The gradients are for atoms at rest. Vzz is the tensor's principal value of largest size. A coupling is the size of eQVzz/h, for the isotope's tabulated quadrupole moment Q (Stone, IAEA, INDC(NDS)-0833, 2021). A site's number counts its element's sites in the structure's order.", "Spin–orbit coupling is left out, which can move the gradients at and beside Hg and I. In our tests it moved some heavy elements' by next to nothing, and Bi's in Bi₂Se₃ by over half."], "caution": "Some of these results are doubtful; see the notes after them.", "values": {"sites": {"Li": {"Vzz_1e21_V_per_m2": 0.02}, "Hg1": {"Vzz_1e21_V_per_m2": 15.9, "asymmetry": 0.03, "Vzz_axis": "along b", "isotope": "201Hg", "quadrupole_coupling_size_MHz": 149, "highest_NQR_line_MHz": 74.4}, "Hg2": {"Vzz_1e21_V_per_m2": 21.2, "asymmetry": 0.07, "Vzz_axis": "along b", "isotope": "201Hg", "quadrupole_coupling_size_MHz": 198, "highest_NQR_line_MHz": 99.2}, "I": {"Vzz_1e21_V_per_m2": 3.92, "asymmetry": 0.95, "isotope": "127I", "quadrupole_coupling_size_MHz": 65.2, "highest_NQR_line_MHz": 17.4}}}, "structure": {"cell": {"a": 4.193, "b": 26.152, "c": 4.102}, "sites": [["Li", "4c", 0, 0.2019, 0.25], ["Hg", "4c", 0, 0.5473, 0.25], ["Hg", "4c", 0, 0.9343, 0.25], ["I", "4c", 0, 0.3107, 0.25]], "relaxed_in": "r²SCAN+rVV10", "starting_structure": "a calculated one from the Alexandria database"}, "ground_state": {"method": "r²SCAN+rVV10", "program": "dft", "energy_above_hull_meV_per_atom": 81, "magnetic_order": "none"}, "notes_on_the_results": {"notes": ["At Hg1, a coarser mesh of k-points changes the gradient by 9%.", "At Li and I, a coarser mesh of k-points may change the gradient by up to a quarter, or by 0.04 × 10²¹ V/m² where it is small.", "We haven't compared a gradient at Hg1 and Hg2 with measurement, so the known error doesn't cover it.", "At Li the asymmetry comes out as 0.27, and 7Li's coupling and highest NQR line as 0.021 and 0.011 MHz. Only Vzz is given as a value, and it shows only that the gradient is near zero, since in a metal so small a one may be mostly the k-mesh's noise.", "Where the asymmetry is near 1, Vzz's sign and axis say little.", "The remaining notes are on the crystal's structure and ground state.", "The crystal's relaxation moved far from the starting structure."]}, "run_times": {"this_property": ["r²SCAN+rVV10 single point with electric field gradients (8 atoms, 1,760 k-points): 75 s on 4 vCPUs (Intel Xeon).", "r²SCAN+rVV10 single point with electric field gradients on a coarser k-mesh as a check (8 atoms, 832 k-points): 65 s on 4 vCPUs (Intel Xeon).", "Together these used 9.3 vCPU-minutes."]}}